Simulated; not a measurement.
{"material": "amorphous Hf₆₇Al₂₂Ti₁₁ oxide", "nominal_atomic_percent": {"Al": 7.61, "Hf": 23.18, "O": 65.4, "Ti": 3.81}, "how_its_cells_were_made": "The learned potential PET-MAD-S 1.6 cooled 6 melts of about 103 atoms (starting temperature 4100 to 4400 K) at 89 to 97 K/ps, with its pressure corrected to DFT's, to 45% of their starting temperature, and then to 300 K in a few ps. VASP, in r²SCAN+rVV10 without spin, then relaxed each glass's atoms and volume at 0 K. Springs kept the hot anions from pairing. So fast a quench leaves more disorder than a real glass has, and the composition may really crystallise or unmix.", "cell": "Number 2 of 6. One cell's values scatter about the glass's.", "atoms_in_the_cell": {"Al": 8, "Hf": 24, "O": 68, "Ti": 4}, "structure": {"method": "A learned potential's quench, last relaxed in r²SCAN+rVV10 by our DFT code.", "cubic_cell_side_angstrom": 10.719, "positions_angstrom": {"Al": [[8.61, 8.38, 7.06], [5.93, 4.13, 7.64], [9.16, 6.76, 4.18], [5.83, 10.16, 2.14], [1.01, 1.25, 8.74], [1.88, 7.35, 4.51], [7.25, 6.34, 5.93], [0.54, 9.31, 6.49]], "Hf": [[5.85, 1.14, 6.16], [9.05, 0.92, 6.96], [0.77, 2.73, 5.56], [1.07, 10.28, 3.22], [4.28, 3.2, 4.07], [0.67, 5.41, 2.61], [9.57, 7.76, 1.17], [8.79, 2.95, 9.97], [2.62, 4.86, 7.02], [7.01, 2.02, 1.99], [7.34, 5.23, 2.15], [10.29, 2.37, 2.5], [8.54, 9.89, 4.16], [7.71, 5.99, 9.67], [2.05, 8.04, 1.11], [7.95, 3.53, 5.15], [10.25, 5.84, 7.53], [5.05, 6.91, 3.89], [3.06, 1.23, 1.27], [3.98, 8.21, 6.57], [7.12, 10.71, 9.67], [1.08, 4.36, 10.01], [4.11, 6.34, 9.55], [3.94, 1.87, 8.91]], "O": [[3.66, 7.83, 8.43], [4.16, 1.31, 4.97], [3.57, 8.14, 4.5], [9.75, 10.03, 5.9], [9.36, 5.89, 2.54], [5.69, 7.3, 5.85], [2.71, 9.93, 1.93], [9.39, 7.23, 9.76], [3.26, 3.07, 2.37], [0.25, 6.52, 4.33], [1.03, 8.67, 10.19], [4.5, 5.25, 7.85], [5.56, 0.56, 8.61], [4.95, 2.71, 7.34], [0.17, 2.48, 9.79], [5.4, 4.86, 10.39], [7.29, 4.17, 8.76], [6.24, 2.51, 4.51], [0.97, 8.9, 4.72], [5.84, 3.68, 2.18], [5.64, 8.54, 2.68], [8.97, 2.02, 1.09], [0.18, 10.39, 8.22], [2.28, 6.73, 2.79], [8.31, 7.93, 5.41], [7.53, 2.3, 6.75], [0.54, 6.52, 0.86], [9.79, 4.69, 9.1], [9.19, 9.55, 0.06], [8.17, 9.62, 8.17], [0.37, 3.88, 1.23], [6.03, 7.18, 9.71], [7.16, 6.12, 4.0], [8.27, 3.43, 3.07], [0.39, 8.8, 2.06], [4.66, 10.13, 6.41], [1.38, 5.83, 8.54], [4.19, 2.57, 0.06], [0.05, 1.93, 7.29], [2.74, 3.45, 5.55], [0.48, 3.7, 3.78], [4.97, 0.93, 2.05], [4.35, 5.13, 4.29], [1.25, 1.34, 2.12], [3.95, 7.73, 0.43], [7.59, 6.98, 0.94], [9.93, 0.35, 3.28], [2.41, 0.92, 10.04], [2.49, 3.5, 8.73], [6.57, 4.72, 6.15], [2.45, 6.64, 6.1], [5.41, 6.14, 1.94], [6.86, 1.7, 0.04], [7.28, 0.16, 2.85], [6.22, 9.61, 0.48], [8.96, 5.4, 5.62], [2.53, 1.23, 7.54], [0.59, 4.47, 6.56], [8.56, 1.27, 8.91], [8.03, 6.71, 7.62], [1.53, 0.82, 4.93], [2.27, 9.43, 6.72], [2.88, 5.17, 0.19], [8.09, 4.52, 0.42], [7.39, 10.71, 5.64], [10.38, 7.97, 7.36], [9.51, 2.2, 5.14], [8.81, 8.27, 3.04]], "Ti": [[2.95, 0.31, 6.06], [4.38, 4.21, 0.94], [10.22, 9.01, 9.37], [5.79, 7.75, 0.85]]}}, "density": {"method": "The volume that VASP's r²SCAN+rVV10 gave after the learned potential's quench.", "known_error": "It was 4% from the measured density (root mean square) in 45 oxide glasses and dense films.", "g_per_cm3": 7.79}, "thermal_conductivity": {"method": "Calculated by the harmonic theory of Allen and Feldman, in r²SCAN+rVV10 without spin, by our plane-wave PAW DFT code. That relaxed the cell's atoms again at its volume, to 0.003 eV/Å, and found its force constants by perturbation theory, at 500 eV and Γ. They were interpolated to 4×4×4 wavevectors, with the long-ranged forces of the Born charges. A mode's diffusivity sums its couplings to the others by the heat flux, and we gave that sum's delta function a Gaussian's standard deviation of 1.2 meV, which is four spacings of the lower half of the modes. The modes have Bose–Einstein statistics, and the structure is frozen at every temperature. Anharmonicity, the long free paths of sound waves, any electrons' heat and a film's interfaces are left out.", "known_error": "It usually reads low, and it failed its check on films. For about 55 bulk oxide glasses at room temperature, it gave a median 0.8 of the measured value, and 0.65 to 1.1 for eight in ten. About a quarter of those were measured as diffusivities, which we multiplied by our own heat capacities. For 19 oxide and nitride films the median was 0.8 too, but that range was 0.5 to 1.6, and it predicted the changes between one laboratory's films no better than assuming none. In–Zn and In–Ga–Zn oxides read 0.45 to 0.75, and no oxide of Hf or Zr could be checked. Other temperatures are nearly unchecked, and the cold values can be much lower still, as Si₃N₄'s was at 100 K.", "at_300_k_w_per_m_k": 0.86, "along_x_y_and_z_at_300_k_w_per_m_k": [0.889, 0.86, 0.831], "by_temperature_w_per_m_k": {"100 K": 0.384, "150 K": 0.55, "200 K": 0.684, "250 K": 0.785, "300 K": 0.86, "400 K": 0.956, "500 K": 1.01, "600 K": 1.04}}, "dielectric_response": {"method": "Perturbation theory in r²SCAN+rVV10 by our DFT code, on a shifted 2×2×2 mesh, with the ions' part from the harmonic modes at Γ. One soft mode can dominate that part in a cell.", "known_error": "These weren't themselves checked against measurements. In 356 oxide cells both constants were a median 2% above those of a method in VASP, whose static constant erred by about 25% against measured oxides. That one was 1.6 to 1.8 times too high for five of nine films with much La or Zr, and only 0.4 to 0.6 of the four highest measured constants, those of Nb₂O₅, SrTa₂O₆, LaLuO₃ and a bismuth borate.", "electronic_dielectric_constant": 4.2, "static_dielectric_constant": 20.8, "mean_born_charges_e": {"Al": 3.08, "Hf": 4.97, "O": -2.39, "Ti": 4.61}}, "run_times": ["r²SCAN+rVV10 relaxation, perturbation theory with a field and Allen–Feldman sums in our DFT code (104 atoms): 765 s on 16 vCPUs (AMD EPYC)."]}